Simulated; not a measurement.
{"formula": "SrCaTeSe", "space_group": "R3m", "property": "piezoelectric response", "method": {"name": "r²SCAN+rVV10, from the Berry phases and stresses of strained cells, the Born charges and the vibrations at Γ, at 0 K, with the response to a field in r²SCAN", "program": "dft", "known_error": "In our tests of r²SCAN on three crystals like wurtzite, d₃₃ was 2 to 20% from the measured one, and a soft crystal's coefficients, or those whose electrons' and atoms' parts largely cancel, can be much further off."}, "notes": ["The coefficients are the independent ones of one domain, in Voigt's notation, with x along a and y in the plane of a and b. e is for a held strain, and d for a free crystal. Both change sign in the inverted crystal.", "The values leave out spin–orbit coupling.", "The remaining notes are on the crystal's structure and ground state.", "The gap in r²SCAN+rVV10 is typically 20 to 30% too narrow, by our tests.", "With spin–orbit coupling a gap in r²SCAN+rVV10 is usually too narrow, so it needn't be nearer the real one than the gap without."], "values": {"largest_longitudinal_e_C_per_m2": 0.1, "largest_longitudinal_d_pC_per_N": 1.2, "largest_shear_d_pC_per_N": 2.1, "size_of_hydrostatic_d_pC_per_N": 0.7, "largest_longitudinal_g_mV_m_per_N": 12.8, "largest_thickness_coupling_k2_percent": 0.1, "largest_shear_thickness_coupling_k2_percent": 0.2, "largest_clamped_film_e31f_C_per_m2": 0.06, "largest_harvesting_figure_GPa": 0.04, "e_C_per_m2": {"e15": 0.05, "e22": -0.06, "e31": 0.05, "e33": 0.0}, "d_pC_per_N": {"d15": 1.0, "d22": -0.9, "d31": 0.6, "d33": -0.5}, "elastic_constants_GPa": {"C11": 79.2, "C12": 22.7, "C13": 29.6, "C33": 73.5, "C44": 36.7, "C14": 9.8}}, "structure": {"cell": {"a": 4.442, "c": 21.86}, "sites": [["Sr", "3a", 0, 0, 0], ["Ca", "3a", 0, 0, 0.4895], ["Te", "3a", 0, 0, 0.2401], ["Se", "3a", 0, 0, 0.7486]], "relaxed_in": "r²SCAN+rVV10", "starting_structure": "a calculated one from the Alexandria database"}, "ground_state": {"method": "r²SCAN+rVV10", "program": "dft", "energy_above_hull_meV_per_atom": 42, "magnetic_order": "none"}, "notes_on_the_results": {"notes": ["The longitudinal e is largest in size along (x, y, z) = (0.00, −0.90, 0.43), at +0.10 C/m². Of that, −0.01 comes from the electrons with the atoms held, and +0.11 from the atoms' shifts, to which the vibration at 159 cm⁻¹ (72% Ca and 16% Se, by kinetic energy) gives +0.14.", "A plate's most nearly longitudinal thickness vibration has a coupling k² of up to 0.1%, with the plate's normal along (x, y, z) = (0.00, −0.94, 0.35). Along it, the static permittivity with the cell held is 10.8, and the stiffness against stretching is 95 GPa. A shear thickness vibration's k² is up to 0.2%, with the normal along a. Its motion is along (x, y, z) = (0.00, 0.55, 0.83), with an e of 0.08 C/m² in size and a stiffness at zero field of 43.1 GPa. The static permittivity along that normal is 10.8.", "In a film that its substrate holds in the plane, the transverse coefficient e₃₁,f, which is the charge on its faces for a stretch in the plane, is up to 0.06 C/m² in size, with the film's normal along (x, y, z) = (0.00, 0.79, 0.62). With that normal, e₃₁,f is +0.06 C/m² for a stretch along (x, y, z) = (1.00, 0.00, 0.00), against −0.05 for one across that. Of the +0.06, −0.01 comes from the electrons with the atoms held, and +0.07 from the atoms' shifts, to which the vibration at 159 cm⁻¹ (72% Ca and 16% Se, by kinetic energy) gives +0.09. The harvesting figure e₃₁,f²/ε is under 0.1 GPa.", "In size, the largest longitudinal d is 1.2 pC/N, along (x, y, z) = (0.00, −0.94, 0.34). The largest voltage coefficient g of a plate with electrodes on its faces, which is d over the free crystal's permittivity, both along its normal, is 12.8 mV m/N, along (x, y, z) = (0.00, −0.94, 0.34). The largest shear coefficient of any cut is 2.1 pC/N in size, with the field along a, and the shear in a plane that contains the field. The hydrostatic coefficient, which is the polarisation that an equal pressure on all sides gives, is 0.7 pC/N in size. For a field along the polar axis, in whichever sense gives the larger result, the least of the three principal strain coefficients is −0.5 pC/N. That is no further from zero than its error of 0.8 pC/N, so its sign isn't settled."]}, "run_times": {"this_property": ["r²SCAN+rVV10 finite-difference Γ-point phonons with their ground state (4 atoms, 108 k-points): 28 s on 16 vCPUs (Intel Xeon).", "r²SCAN DFPT permittivity and Born charges with their ground state (4 atoms, 108 k-points, further k-points of its own for the field's response): 37 s on 4 vCPUs (AMD EPYC).", "r²SCAN+rVV10 single point with Berry-phase polarisation, 5 runs (4 atoms, 6×6×6 k-mesh): 10 to 18 s each on 4 vCPUs (Intel Xeon), summing to 73 s.", "Together these used 15 vCPU-minutes."]}}